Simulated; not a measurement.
{"subject": "A step of wet etching: the Si–O bond of Si(OH)₃–OB(OH)₃⁻, attacked in water by HF with H₃PO₄, with 3 further water molecules", "context": "The cluster is a free molecule that stands for one site of borosilicate glass, with no lattice to hold it. The etchant is met in hot phosphoric acid with a fluoride. Clusters and etchants are crossed systematically, so this needn't be a workable etch, and one step's rate isn't a film's etch rate.", "cluster_smiles": "O[B-](O)(O)[O:2][Si:1](O)(O)O", "etchant_smiles": "[FH:3].OP(O)(O)=O", "numbered_atoms": "1 is the centre, 2 leaves it, and 3 or an atom like it attacks. Protons on N, O, S and halogens are free to move, so the names are of the starting forms.", "total_charge": -1, "method": {"search": "A learned potential (OrbMol-v2), with a correction for the solvent that we fitted to DFT, searched at random for the complexes, intermediates and saddles, with protons passing directly or by way of the other molecules. It kept only paths on which the named etchant breaks the named bond, though a water may bind the centre too, and which leave the cluster's other bonds whole. So an attack by another of the molecules, on another bond or on a capping group may be faster. Most of that search ran on a quicker network that we taught to copy the potential, which then refined the lowest. All structures are closed shells, so no path by way of radicals, or of the solid's own electrons and holes, was searched.", "structures_and_vibrations": "B3LYP-D4 in PySCF, in a C-PCM continuum of water with SMD's radii (but at least 2 Å for metals), then converged the lowest candidates, followed each saddle downhill to both its ends by relaxations in short steps, and gave the vibrations, by differences of its forces. Its basis is def2-SVP on H to F, and def2-TZVP on heavier atoms without the main groups' f functions, with diffuse functions on N, chalcogens and halogens. Every structure, vibration and energy here is from DFT or beyond. ", "energies": "Final energies are single points by PySCF, in the def2-TZVPD basis with density fitting, in SMD's continuum of water at 25 °C, with SMD18's radii for Br and I and at least 2 Å for each metal. Elements past Kr have def2's scalar-relativistic core potentials, and there is no other relativity, no spin–orbit coupling and no counterpoise correction. The second continuum is C-PCM, with 1.2 times the van der Waals radii (1.32 Å for H, and at least 2.4 Å for metals) and no surface tensions. The values in a vacuum are on the same structures. There most ions with two or more negative charges don't bind their last electrons, which only the basis holds in. CCSD(T) is a composite estimate of its basis limit in a vacuum, with ωB97M-V's solvation energy added: Hartree–Fock in quadruple zeta, MP2's correlation extrapolated from triple and quadruple zeta (both by PySCF), and Psi4's DLPNO-CCSD(T) less its local MP2 in triple zeta, with its normal cut-offs, but for a tight one on pairs and looser ones on triples. The bases are jun-cc-pV(n+d)Z for H, B to F and Al to Cl, cc-pwCVnZ for the d block, and aug-cc-pwCVnZ less its highest diffuse shell for the heavier p block, with core potentials from Cu on. The d block's outer cores and the heavier p block's d shells are correlated, and other cores are frozen. On 14 small reactions of ours, the local approximation was 0.014 eV (0.6% of their mean size) from canonical CCSD(T) on average, and at most 0.04 eV (3%), and bound every complex a little too weakly.", "charges_and_bond_orders": "Charges, Wiberg's bond orders (both in intrinsic atomic orbitals) and frontier levels are ωB97M-V's in SMD. Atoms are numbered by their lines in that point's own structure, and angles are in degrees.", "free_energies": "A free energy adds to each method's energy the zero-point and thermal terms of a rigid rotor and harmonic oscillator, with Grimme's free-rotor entropy for soft modes, at 1 mol/L. Each state is the lowest arrangement that was found for it, with no symmetry number or entropy of conformers, so values are for one bond. Changes of conformer and of hydrogen bonds, the moves of protons away from an intermediate's centre or within the reactants' and products' complexes, and a metal's uptake of water are all taken to be fast.", "barriers_and_rates": "The barrier is the largest rise in free energy along the path, from the separate reactants, their complex, or any intermediate that is reached before that rise's top. B3LYP-D4, with estimated thermal terms, judges which minima off the path are so reached. But where such a minimum seemed deep enough to raise the barrier, and its way in lay within about 30 kJ/mol of that top, ωB97M-V at 25 °C settles it for all methods. Every method's barrier is along the path that is lowest by ωB97M-V, which needn't be its own lowest. Rates are Eyring's, with no tunnelling or recrossing. The continuum is that of pure water at 25 °C at every temperature, which is a rough stand-in for a hot or concentrated bath, and its own entropy is counted in the energy. Bringing molecules together costs a gas's entropy here, so a barrier from the separate reactants probably grows too fast with temperature, by roughly 15 kJ/mol in 100 K, and these rates give no reliable activation energy."}, "known_errors": "These calculations missed their check against measurements, in every method. On 31 measured rates of molecules in water, ωB97M-V's barriers are 13 kJ/mol (17%) off on average, which is over a hundredfold in rate. It orders 49 of 53 clearly different pairs of molecules' rates rightly, but its differences are about as far off as the measured ones are large. Against 19 etch rates of Si, Ge and their compounds, each taken as one site's barrier, it's 27 kJ/mol (30%) off, and orders only 16 of 21 clear pairs rightly, so it doesn't predict selectivities. Its 22 activation energies are 30 kJ/mol (51%) too low on average. No molecule tested an oxidation, fluoride's attack on Si, or any bond of Si or Ge but Si–O, and nothing tested HfO₂, ZrO₂, a low-k film or any III–V compound but AlN. For Si–O bonds, ωB97M-V's barriers are 13 kJ/mol (19%) too high on average for four methylsiloxanes with H₃O⁺ and OH⁻, but 30 (30%) too low against six etch rates of silica. In our own tests, three new searches in place of the one, with an earlier and less thorough way of following them up, moved 102 barriers by 4 kJ/mol (6%) on average, 13 of them by over 10, and by at most 26. Converging and vibrating the structures again in a triple-zeta basis on every atom moved 21 smaller cases' barriers by 1.2 kJ/mol (1.4%) on average, and by at most 4. The forces leave out the grid's response. Adding it, on a finer grid, moved 34 structures' free energies by 0.3 kJ/mol on average (0.4% of a typical barrier), and by at most 3.", "separate_reactants": {"about": "The zero of every level is the cluster alone at 1 mol/L, and the etchant together with its waters at 1 mol/L, each in the continuum. That leaves out the coming together of HF and H₃PO₄ from a dilute bath, whose free energy is +3 kJ/mol by ωB97M-V at 1 mol/L, from three waters round each.", "cluster": {"centre": "Si6", "centre's_charge": 1.94, "centre's_neighbours": [{"atoms": "Si6–O5", "group": "O(B), which leaves", "length_ang": 1.614, "bond_order": 0.78, "charge": -0.95, "hydrogen_bonds_accepted": 0}, {"atoms": "Si6–O7", "group": "OH", "length_ang": 1.648, "bond_order": 0.73, "charge": -0.95, "hydrogen_bonds_accepted": 0, "angle_from_the_leaving_atom": 108}, {"atoms": "Si6–O8", "group": "OH", "length_ang": 1.643, "bond_order": 0.74, "charge": -0.92, "hydrogen_bonds_accepted": 0, "angle_from_the_leaving_atom": 112}, {"atoms": "Si6–O9", "group": "OH", "length_ang": 1.647, "bond_order": 0.72, "charge": -0.92, "hydrogen_bonds_accepted": 0, "angle_from_the_leaving_atom": 114}], "highest_filled_eV": -10.25, "lowest_empty_eV": 0.654}, "etchant_with_its_waters": {"molecules": "H₃PO₄ + HF + 3 H₂O", "highest_filled_eV": -11.449}}, "mechanism": "associative: the centre takes a new group, and the bond breaks afterwards", "lowest_path_found": [{"point": "the reactants' complex", "molecules": "BSiH₇O₇ + H₂PO₄⁻ + HF + 3 H₂O", "free_energy_at_25_C_kJ_per_mol": {"ωB97M-V": -28.7, "PBE0-D3(BJ)": -36.9, "r²SCAN-D4": -40.7, "LC-ωPBE-D3(BJ)": -30.5, "ωB97M-V in C-PCM": -40.7}, "energy_without_thermal_terms_by_ωB97M-V_kJ_per_mol": -94.6, "centre": "Si6", "centre's_charge": 1.92, "centre's_neighbours": [{"atoms": "Si6–O5", "group": "O(B), which leaves", "length_ang": 1.614, "bond_order": 0.74, "charge": -0.89, "hydrogen_bonds_accepted": 0}, {"atoms": "Si6–O7", "group": "OH", "length_ang": 1.638, "bond_order": 0.75, "charge": -0.94, "hydrogen_bonds_accepted": 0, "angle_from_the_leaving_atom": 110}, {"atoms": "Si6–O8", "group": "OH", "length_ang": 1.642, "bond_order": 0.74, "charge": -0.94, "hydrogen_bonds_accepted": 0, "angle_from_the_leaving_atom": 111}, {"atoms": "Si6–O9", "group": "OH", "length_ang": 1.637, "bond_order": 0.75, "charge": -0.94, "hydrogen_bonds_accepted": 0, "angle_from_the_leaving_atom": 111}], "imaginary_modes_counted_as_real_per_cm": ["14i"]}, {"point": "saddle 1", "what": "Between the two ends of its descents, Si6–F10 forms.", "unstable_mode_per_cm": "176i", "that_mode_mostly_changes": ["Si6–F10"], "free_energy_at_25_C_kJ_per_mol": {"ωB97M-V": 25.1, "PBE0-D3(BJ)": 25.1, "r²SCAN-D4": 15.6, "LC-ωPBE-D3(BJ)": 29.5, "ωB97M-V in C-PCM": 17.1}, "energy_without_thermal_terms_by_ωB97M-V_kJ_per_mol": -52.2, "centre": "Si6", "centre's_charge": 1.9, "centre's_neighbours": [{"atoms": "Si6–O5", "group": "O(B), which leaves", "length_ang": 1.614, "bond_order": 0.75, "charge": -0.89, "hydrogen_bonds_accepted": 0}, {"atoms": "Si6–O7", "group": "OH", "length_ang": 1.711, "bond_order": 0.6, "charge": -0.87, "hydrogen_bonds_accepted": 1, "angle_from_the_leaving_atom": 96}, {"atoms": "Si6–O8", "group": "OH", "length_ang": 1.65, "bond_order": 0.75, "charge": -0.91, "hydrogen_bonds_accepted": 0, "angle_from_the_leaving_atom": 122}, {"atoms": "Si6–O9", "group": "OH", "length_ang": 1.663, "bond_order": 0.69, "charge": -0.88, "hydrogen_bonds_accepted": 1, "angle_from_the_leaving_atom": 116}, {"atoms": "Si6–F10", "group": "F", "length_ang": 2.164, "bond_order": 0.23, "charge": -0.63, "hydrogen_bonds_accepted": 2, "angle_from_the_leaving_atom": 86}]}, {"point": "intermediate 1", "what": "an adduct", "molecules": "BSiH₇O₇F⁻ + H₃PO₄ + 3 H₂O", "free_energy_at_25_C_kJ_per_mol": {"ωB97M-V": 5.3, "PBE0-D3(BJ)": 8.7, "r²SCAN-D4": -2.5, "LC-ωPBE-D3(BJ)": 8.8, "ωB97M-V in C-PCM": -6.6}, "energy_without_thermal_terms_by_ωB97M-V_kJ_per_mol": -82.4, "centre": "Si6", "centre's_charge": 1.91, "centre's_neighbours": [{"atoms": "Si6–O5", "group": "O(B), which leaves", "length_ang": 1.722, "bond_order": 0.55, "charge": -0.87, "hydrogen_bonds_accepted": 1}, {"atoms": "Si6–O7", "group": "OH", "length_ang": 1.691, "bond_order": 0.66, "charge": -0.86, "hydrogen_bonds_accepted": 2, "angle_from_the_leaving_atom": 94}, {"atoms": "Si6–O8", "group": "OH", "length_ang": 1.706, "bond_order": 0.63, "charge": -0.84, "hydrogen_bonds_accepted": 2, "angle_from_the_leaving_atom": 90}, {"atoms": "Si6–O9", "group": "OH", "length_ang": 1.685, "bond_order": 0.68, "charge": -0.88, "hydrogen_bonds_accepted": 1, "angle_from_the_leaving_atom": 90}, {"atoms": "Si6–F10", "group": "F", "length_ang": 1.747, "bond_order": 0.48, "charge": -0.66, "hydrogen_bonds_accepted": 0, "angle_from_the_leaving_atom": 177}]}, {"point": "saddle 2", "what": "Between the two ends of its descents, H25 moves from O15 to O5.", "unstable_mode_per_cm": "266i", "that_mode_mostly_changes": ["O5–H25", "O15–H25"], "free_energy_at_25_C_kJ_per_mol": {"ωB97M-V": 4.9, "PBE0-D3(BJ)": 6.2, "r²SCAN-D4": -3.9, "LC-ωPBE-D3(BJ)": 7.5, "ωB97M-V in C-PCM": -4.5}, "energy_without_thermal_terms_by_ωB97M-V_kJ_per_mol": -74.3, "note": "By ωB97M-V, with the thermal terms, it lies under a neighbouring minimum, and so is no barrier from that side.", "centre": "Si6", "centre's_charge": 1.91, "centre's_neighbours": [{"atoms": "Si6–O5", "group": "O(B), which leaves", "length_ang": 1.753, "bond_order": 0.52, "charge": -0.83, "hydrogen_bonds_accepted": 1}, {"atoms": "Si6–O7", "group": "OH", "length_ang": 1.691, "bond_order": 0.66, "charge": -0.86, "hydrogen_bonds_accepted": 2, "angle_from_the_leaving_atom": 91}, {"atoms": "Si6–O8", "group": "OH", "length_ang": 1.706, "bond_order": 0.63, "charge": -0.84, "hydrogen_bonds_accepted": 2, "angle_from_the_leaving_atom": 89}, {"atoms": "Si6–O9", "group": "OH", "length_ang": 1.669, "bond_order": 0.71, "charge": -0.92, "hydrogen_bonds_accepted": 0, "angle_from_the_leaving_atom": 90}, {"atoms": "Si6–F10", "group": "F", "length_ang": 1.741, "bond_order": 0.49, "charge": -0.66, "hydrogen_bonds_accepted": 0, "angle_from_the_leaving_atom": 178}], "other_changing_bonds": [{"atoms": "O5–H25", "length_ang": 1.324, "bond_order": 0.3}, {"atoms": "O15–H25", "length_ang": 1.117, "bond_order": 0.52}]}, {"point": "intermediate 2", "what": "an adduct", "molecules": "BSiH₈O₇F + H₂PO₄⁻ + 3 H₂O", "free_energy_at_25_C_kJ_per_mol": {"ωB97M-V": -6.7, "PBE0-D3(BJ)": -9.0, "r²SCAN-D4": -15.2, "LC-ωPBE-D3(BJ)": -6.4, "ωB97M-V in C-PCM": -11.3}, "energy_without_thermal_terms_by_ωB97M-V_kJ_per_mol": -87.8, "centre": "Si6", "centre's_charge": 1.92, "centre's_neighbours": [{"atoms": "Si6–O5", "group": "OH(B), which leaves", "length_ang": 1.92, "bond_order": 0.38, "charge": -0.72, "hydrogen_bonds_accepted": 0}, {"atoms": "Si6–O7", "group": "OH", "length_ang": 1.656, "bond_order": 0.72, "charge": -0.91, "hydrogen_bonds_accepted": 1, "angle_from_the_leaving_atom": 90}, {"atoms": "Si6–O8", "group": "OH", "length_ang": 1.682, "bond_order": 0.68, "charge": -0.87, "hydrogen_bonds_accepted": 1, "angle_from_the_leaving_atom": 85}, {"atoms": "Si6–O9", "group": "OH", "length_ang": 1.664, "bond_order": 0.72, "charge": -0.91, "hydrogen_bonds_accepted": 0, "angle_from_the_leaving_atom": 89}, {"atoms": "Si6–F10", "group": "F", "length_ang": 1.689, "bond_order": 0.52, "charge": -0.65, "hydrogen_bonds_accepted": 0, "angle_from_the_leaving_atom": 177}]}, {"point": "saddle 3", "what": "Between the two ends of its descents, Si6–O5 breaks.", "unstable_mode_per_cm": "106i", "that_mode_mostly_changes": ["O5–Si6"], "free_energy_at_25_C_kJ_per_mol": {"ωB97M-V": -1.6, "PBE0-D3(BJ)": -1.3, "r²SCAN-D4": -8.1, "LC-ωPBE-D3(BJ)": 3.7, "ωB97M-V in C-PCM": -7.8}, "energy_without_thermal_terms_by_ωB97M-V_kJ_per_mol": -81.3, "centre": "Si6", "centre's_charge": 1.96, "centre's_neighbours": [{"atoms": "Si6–O5", "group": "OH(B), which leaves", "length_ang": 2.303, "bond_order": 0.2, "charge": -0.75, "hydrogen_bonds_accepted": 0}, {"atoms": "Si6–O7", "group": "OH", "length_ang": 1.633, "bond_order": 0.76, "charge": -0.91, "hydrogen_bonds_accepted": 1, "angle_from_the_leaving_atom": 84}, {"atoms": "Si6–O8", "group": "OH", "length_ang": 1.659, "bond_order": 0.7, "charge": -0.87, "hydrogen_bonds_accepted": 1, "angle_from_the_leaving_atom": 81}, {"atoms": "Si6–O9", "group": "OH", "length_ang": 1.641, "bond_order": 0.75, "charge": -0.91, "hydrogen_bonds_accepted": 0, "angle_from_the_leaving_atom": 82}, {"atoms": "Si6–F10", "group": "F", "length_ang": 1.644, "bond_order": 0.57, "charge": -0.62, "hydrogen_bonds_accepted": 0, "angle_from_the_leaving_atom": 178}]}, {"point": "the products' complex", "molecules": "BH₅O₄ + SiH₃O₃F + H₂PO₄⁻ + 3 H₂O", "free_energy_at_25_C_kJ_per_mol": {"ωB97M-V": -24.3, "PBE0-D3(BJ)": -33.0, "r²SCAN-D4": -38.2, "LC-ωPBE-D3(BJ)": -20.9, "ωB97M-V in C-PCM": -30.0}, "energy_without_thermal_terms_by_ωB97M-V_kJ_per_mol": -106.2, "centre": "Si6", "centre's_charge": 1.99, "centre's_neighbours": [{"atoms": "Si6–O5", "group": "OH(B), which leaves", "length_ang": 3.634, "bond_order": 0, "charge": -0.76, "hydrogen_bonds_accepted": 1}, {"atoms": "Si6–O7", "group": "OH", "length_ang": 1.628, "bond_order": 0.75, "charge": -0.92, "hydrogen_bonds_accepted": 1}, {"atoms": "Si6–O8", "group": "OH", "length_ang": 1.617, "bond_order": 0.79, "charge": -0.94, "hydrogen_bonds_accepted": 0}, {"atoms": "Si6–O9", "group": "OH", "length_ang": 1.625, "bond_order": 0.77, "charge": -0.93, "hydrogen_bonds_accepted": 0}, {"atoms": "Si6–F10", "group": "F", "length_ang": 1.61, "bond_order": 0.62, "charge": -0.59, "hydrogen_bonds_accepted": 0}]}], "barrier": {"at_25_C_kJ_per_mol": {"ωB97M-V": 53.8, "PBE0-D3(BJ)": 62.0, "r²SCAN-D4": 56.4, "LC-ωPBE-D3(BJ)": 60.0, "ωB97M-V in C-PCM": 57.8}, "range_over_the_methods_kJ_per_mol": 8.2, "that_range_as_percent_of_ωB97M-V's_barrier": 15, "by_ωB97M-V_it_runs": "from the reactants' complex to saddle 1", "its_parts_by_ωB97M-V_kJ_per_mol": {"energy_in_a_vacuum": 1.8, "the_continuum": 40.6, "zero_point_energy": 4.7, "thermal_enthalpy": -3.7, "minus_T_times_entropy": 10.4}, "the_same_rise_by_the_structures'_B3LYP-D4_kJ_per_mol": 66.9}, "rates": [{"celsius": 25, "barrier_by_ωB97M-V_kJ_per_mol": 53.8, "log10_of_the_rate_per_second_with_1_mol_per_L_of_etchant_with_its_parts_together": {"ωB97M-V": 3.4, "PBE0-D3(BJ)": 1.9, "r²SCAN-D4": 2.9, "LC-ωPBE-D3(BJ)": 2.3, "ωB97M-V in C-PCM": 2.7}}, {"celsius": 80, "barrier_by_ωB97M-V_kJ_per_mol": 55.0, "log10_of_the_rate_per_second_with_1_mol_per_L_of_etchant_with_its_parts_together": {"ωB97M-V": 4.7, "PBE0-D3(BJ)": 3.5, "r²SCAN-D4": 4.3, "LC-ωPBE-D3(BJ)": 3.8, "ωB97M-V in C-PCM": 4.1}}, {"celsius": 160, "barrier_by_ωB97M-V_kJ_per_mol": 56.7, "log10_of_the_rate_per_second_with_1_mol_per_L_of_etchant_with_its_parts_together": {"ωB97M-V": 6.1, "PBE0-D3(BJ)": 5.1, "r²SCAN-D4": 5.8, "LC-ωPBE-D3(BJ)": 5.4, "ωB97M-V in C-PCM": 5.6}}], "another_path": {"mechanism": "associative: the centre takes a new group, and the bond breaks afterwards", "points": ["the reactants' complex", {"point": "saddle 4", "what": "Between the two ends of its descents, Si6–F10 forms and H26 moves from O11 to O8.", "unstable_mode_per_cm": "200i", "that_mode_mostly_changes": ["Si6–F10"], "free_energy_at_25_C_kJ_per_mol": {"ωB97M-V": 26.3, "PBE0-D3(BJ)": 26.9, "r²SCAN-D4": 17.6, "LC-ωPBE-D3(BJ)": 28.8, "ωB97M-V in C-PCM": 20.1}, "energy_without_thermal_terms_by_ωB97M-V_kJ_per_mol": -50.1, "centre": "Si6", "centre's_charge": 1.91, "centre's_neighbours": [{"atoms": "Si6–O5", "group": "O(B), which leaves", "length_ang": 1.611, "bond_order": 0.76, "charge": -0.9, "hydrogen_bonds_accepted": 0}, {"atoms": "Si6–O7", "group": "OH", "length_ang": 1.648, "bond_order": 0.75, "charge": -0.91, "hydrogen_bonds_accepted": 0, "angle_from_the_leaving_atom": 120}, {"atoms": "Si6–O8", "group": "OH", "length_ang": 1.705, "bond_order": 0.6, "charge": -0.87, "hydrogen_bonds_accepted": 1, "angle_from_the_leaving_atom": 97}, {"atoms": "Si6–O9", "group": "OH", "length_ang": 1.661, "bond_order": 0.69, "charge": -0.87, "hydrogen_bonds_accepted": 1, "angle_from_the_leaving_atom": 118}, {"atoms": "Si6–F10", "group": "F", "length_ang": 2.223, "bond_order": 0.21, "charge": -0.67, "hydrogen_bonds_accepted": 1, "angle_from_the_leaving_atom": 86}], "other_changing_bonds": [{"atoms": "O8–H26", "length_ang": 1.557, "bond_order": 0.17}, {"atoms": "O11–H26", "length_ang": 1.023, "bond_order": 0.66}]}, {"point": "intermediate 3", "what": "an adduct", "molecules": "BSiH₈O₇F + H₂PO₄⁻ + 3 H₂O", "free_energy_at_25_C_kJ_per_mol": {"ωB97M-V": 3.4, "PBE0-D3(BJ)": 6.6, "r²SCAN-D4": -3.4, "LC-ωPBE-D3(BJ)": 8.7, "ωB97M-V in C-PCM": 1.6}, "energy_without_thermal_terms_by_ωB97M-V_kJ_per_mol": -85.7, "centre": "Si6", "centre's_charge": 1.92, "centre's_neighbours": [{"atoms": "Si6–O5", "group": "O(B), which leaves", "length_ang": 1.625, "bond_order": 0.72, "charge": -0.9, "hydrogen_bonds_accepted": 0}, {"atoms": "Si6–O7", "group": "OH", "length_ang": 1.659, "bond_order": 0.73, "charge": -0.91, "hydrogen_bonds_accepted": 0, "angle_from_the_leaving_atom": 120}, {"atoms": "Si6–O8", "group": "OH₂", "length_ang": 1.878, "bond_order": 0.41, "charge": -0.72, "hydrogen_bonds_accepted": 0, "angle_from_the_leaving_atom": 90}, {"atoms": "Si6–O9", "group": "OH", "length_ang": 1.683, "bond_order": 0.66, "charge": -0.87, "hydrogen_bonds_accepted": 1, "angle_from_the_leaving_atom": 117}, {"atoms": "Si6–F10", "group": "F", "length_ang": 1.738, "bond_order": 0.48, "charge": -0.62, "hydrogen_bonds_accepted": 1, "angle_from_the_leaving_atom": 95}]}, {"point": "saddle 5", "what": "Between the two ends of its descents, H26 moves from O7 to O11.", "unstable_mode_per_cm": "375i", "that_mode_mostly_changes": ["O7–H26", "O11–H26"], "free_energy_at_25_C_kJ_per_mol": {"ωB97M-V": 6.0, "PBE0-D3(BJ)": 7.5, "r²SCAN-D4": -4.1, "LC-ωPBE-D3(BJ)": 8.3, "ωB97M-V in C-PCM": 3.6}, "energy_without_thermal_terms_by_ωB97M-V_kJ_per_mol": -60.5, "centre": "Si6", "centre's_charge": 1.9, "centre's_neighbours": [{"atoms": "Si6–O5", "group": "O(B), which leaves", "length_ang": 1.651, "bond_order": 0.68, "charge": -0.88, "hydrogen_bonds_accepted": 1}, {"atoms": "Si6–O7", "group": "OH", "length_ang": 1.797, "bond_order": 0.49, "charge": -0.81, "hydrogen_bonds_accepted": 1, "angle_from_the_leaving_atom": 92}, {"atoms": "Si6–O8", "group": "OH", "length_ang": 1.669, "bond_order": 0.73, "charge": -0.91, "hydrogen_bonds_accepted": 0, "angle_from_the_leaving_atom": 120}, {"atoms": "Si6–O9", "group": "OH", "length_ang": 1.681, "bond_order": 0.67, "charge": -0.88, "hydrogen_bonds_accepted": 1, "angle_from_the_leaving_atom": 115}, {"atoms": "Si6–F10", "group": "F", "length_ang": 1.771, "bond_order": 0.45, "charge": -0.62, "hydrogen_bonds_accepted": 1, "angle_from_the_leaving_atom": 93}], "other_changing_bonds": [{"atoms": "O7–H26", "length_ang": 1.287, "bond_order": 0.34}, {"atoms": "O11–H26", "length_ang": 1.136, "bond_order": 0.49}], "other_imaginary_modes_counted_as_real_per_cm": ["11i"]}, "intermediate 1", "saddle 2", "intermediate 2", "saddle 3", "the products' complex"], "barrier_at_25_C_kJ_per_mol": {"ωB97M-V": 55.0, "PBE0-D3(BJ)": 63.8, "r²SCAN-D4": 58.3, "LC-ωPBE-D3(BJ)": 59.4, "ωB97M-V in C-PCM": 60.8}}, "net_reaction": {"about": "That bond's reaction with the neutral reagent, between separate molecules in the continuum with no explicit water, each at 1 mol/L but for water, which is pure. Against eight measured equilibria, ωB97M-V's net reactions are 28 kJ/mol (109%) too favourable for the four in which HF replaces a borate's OH, and 6 (47%) off on average for the rest. Against the NBS tables (Wagman et al., J. Phys. Chem. Ref. Data 11, Suppl. 2, 1982), ωB97M-V in SMD hydrates a lone HF 14 kJ/mol (43%) too weakly, and a water 4 kJ/mol (16%) too strongly, which by itself makes the side with HF too high.", "smiles": "F + O[B-](O)(O)O[Si](O)(O)O >> O[B-](O)(O)O + O[Si](O)(O)F", "free_energy_at_25_C_kJ_per_mol": {"ωB97M-V": -22.9, "PBE0-D3(BJ)": -22.2, "r²SCAN-D4": -24.3, "LC-ωPBE-D3(BJ)": -22.4, "CCSD(T)": -24.1, "ωB97M-V in C-PCM": -12.1}, "energy_without_thermal_terms_by_ωB97M-V_kJ_per_mol": -8.0}, "starts_in_the_search": 9904, "series": ["Si(OH)₃ bound to a glass's dopant through O, in which what changes is the group that leaves", "Si(OH)₃–OB(OH)₃⁻ with each etchant"], "structures_ang": {"the separate cluster": ["O 0.660 1.248 1.490", "B -0.306 0.171 1.247", "O -1.545 0.783 0.691", "O -0.539 -0.553 2.501", "O 0.184 -0.794 0.209", "Si 0.475 -0.448 -1.340", "O -0.612 0.690 -1.827", "O 0.408 -1.780 -2.300", "O 2.016 0.052 -1.638", "H 1.458 0.896 1.908", "H -1.823 1.538 1.226", "H -1.114 -1.315 2.348", "H -1.157 0.959 -1.045", "H -0.431 -2.262 -2.340", "H 2.328 0.815 -1.130"], "the reactants' complex": ["O -0.655 -1.094 0.608", "B 0.405 -0.291 1.457", "O 1.679 -0.950 1.171", "O -0.031 -0.352 2.837", "O 0.491 1.063 1.012", "Si -0.273 2.273 0.265", "O 0.807 3.381 -0.271", "O -1.177 1.703 -0.983", "O -1.236 3.099 1.298", "F 1.909 2.810 -2.674", "O 1.633 -1.893 -3.246", "P 1.332 -0.567 -2.431", "O -0.070 -0.615 -1.859", "O 2.400 -0.494 -1.267", "O 1.616 0.568 -3.394", "O -2.189 1.248 3.082", "O -3.111 -0.322 1.049", "O 0.990 -4.029 -1.816", "H -0.447 -1.007 -0.380", "H 1.683 -1.885 1.424", "H -0.103 -1.259 3.169", "H 1.231 3.199 -1.139", "H -0.831 0.886 -1.418", "H -1.654 2.550 2.004", "H 1.775 1.808 -2.980", "H 1.411 -2.727 -2.733", "H 0.467 -3.701 -1.066", "H 2.096 -0.723 -0.322", "H -1.398 0.650 3.162", "H -2.529 1.388 3.978", "H -3.399 0.240 0.313", "H -2.969 0.297 1.806", "H 1.766 -4.447 -1.410", "H -1.617 -0.809 0.756"], "saddle 1": ["O 0.356 1.086 -1.653", "B 0.058 2.115 -0.469", "O 0.823 3.297 -0.756", "O -1.391 2.295 -0.453", "O 0.475 1.529 0.766", "Si 1.188 0.237 1.420", "O 0.402 0.352 2.935", "O 2.733 0.299 1.997", "O 0.548 -1.237 0.993", "F 2.262 0.063 -0.451", "O -2.156 0.098 2.937", "P -2.952 -0.311 1.647", "O -4.248 -0.939 1.986", "O -2.023 -1.281 0.809", "O -3.191 0.967 0.768", "O 3.207 -1.690 -2.177", "O 0.737 -2.643 -1.298", "O -1.403 -0.868 -1.905", "H 1.200 0.606 -1.364", "H 0.531 3.735 -1.567", "H -1.740 2.754 -1.230", "H 0.729 -0.247 3.623", "H 3.397 0.226 1.295", "H 0.778 -1.685 0.135", "H -2.408 1.440 0.306", "H -1.140 0.225 2.908", "H -2.116 -0.775 -2.556", "H -1.014 -1.269 0.958", "H 2.993 -1.011 -1.491", "H 3.942 -2.204 -1.809", "H 1.579 -2.414 -1.751", "H 0.039 -2.132 -1.754", "H -1.839 -1.003 -1.037", "H -0.354 0.383 -1.762"], "intermediate 1": ["O 2.319 -0.829 0.081", "B 1.069 -0.378 -0.843", "O 1.576 0.729 -1.641", "O 0.731 -1.509 -1.664", "O 0.052 0.098 0.045", "Si -1.220 -0.604 0.969", "O -0.795 -2.185 0.544", "O -2.361 0.225 0.009", "O -0.587 0.097 2.364", "F -2.550 -1.237 1.907", "O -0.649 4.753 -0.773", "P -0.634 3.275 -0.821", "O 0.047 2.722 -2.131", "O -2.112 2.713 -0.793", "O 0.132 2.620 0.387", "O -1.725 -0.479 -2.751", "O 1.719 -3.180 1.107", "O 2.114 0.534 2.330", "H 2.336 -0.257 0.913", "H 2.151 0.433 -2.360", "H 0.212 -2.136 -1.129", "H -1.433 -2.849 0.843", "H -3.279 0.076 0.280", "H -1.093 -0.076 3.171", "H 0.164 1.588 0.322", "H 2.202 -1.767 0.423", "H 0.653 1.907 -1.996", "H -2.205 1.746 -0.521", "H -2.053 -0.188 -1.879", "H -0.841 -0.845 -2.540", "H 1.896 -3.950 0.545", "H 0.767 -2.966 0.966", "H 2.265 1.485 2.221", "H 1.132 0.436 2.414"], "saddle 2": ["O 2.269 -0.870 -0.057", "B 0.881 -0.570 -0.806", "O 1.187 0.506 -1.729", "O 0.510 -1.771 -1.492", "O -0.034 -0.113 0.226", "Si -1.481 -0.761 0.972", "O -0.947 -2.345 0.713", "O -2.421 0.082 -0.176", "O -1.102 0.007 2.403", "F -2.954 -1.395 1.652", "O -0.396 4.625 0.024", "P -0.437 3.183 -0.303", "O 0.241 2.893 -1.701", "O -1.944 2.696 -0.411", "O 0.267 2.254 0.736", "O -1.804 -0.807 -2.828", "O 1.622 -2.738 1.683", "O 2.933 1.412 1.110", "H 2.587 -0.039 0.415", "H 1.686 0.206 -2.500", "H 0.032 -2.355 -0.873", "H -1.588 -3.025 0.966", "H -3.375 -0.027 -0.041", "H -1.778 -0.099 3.087", "H 0.144 1.162 0.535", "H 2.135 -1.588 0.638", "H 0.614 1.947 -1.777", "H -2.104 1.706 -0.380", "H -2.132 -0.416 -1.993", "H -0.954 -1.206 -2.543", "H 1.966 -3.616 1.459", "H 0.676 -2.748 1.406", "H 2.099 1.912 0.980", "H 3.603 1.899 0.605"], "intermediate 2": ["O 1.797 0.033 -1.079", "B 0.315 -0.244 -1.396", "O -0.125 0.772 -2.328", "O 0.194 -1.605 -1.848", "O -0.475 -0.077 -0.153", "Si -1.265 -1.180 1.205", "O -0.958 -2.534 0.303", "O -2.646 -0.260 0.931", "O -0.125 -0.630 2.286", "F -2.025 -2.082 2.415", "O -2.043 4.544 0.098", "P -1.753 3.111 -0.190", "O -1.488 2.961 -1.761", "O -3.076 2.256 0.109", "O -0.603 2.431 0.543", "O 1.391 -3.774 1.078", "O 1.975 2.439 -0.171", "O 2.865 -1.526 0.676", "H 1.934 0.993 -0.751", "H 0.376 0.768 -3.156", "H 0.983 -1.942 -2.293", "H -0.535 -2.359 -0.576", "H -3.376 -0.485 1.529", "H 0.584 -0.094 1.906", "H -0.513 0.894 0.122", "H 2.200 -0.596 -0.380", "H -0.980 2.128 -1.999", "H -2.902 1.309 0.372", "H 0.483 -3.437 0.897", "H 1.376 -4.061 2.004", "H 2.148 3.096 -0.862", "H 1.021 2.566 0.086", "H 2.338 -2.350 0.855", "H 2.908 -1.062 1.527"], "saddle 3": ["O 1.877 0.103 -1.279", "B 0.366 -0.317 -1.272", "O -0.317 0.560 -2.203", "O 0.344 -1.726 -1.620", "O -0.146 -0.160 0.073", "Si -1.707 -1.426 1.198", "O -1.020 -2.664 0.382", "O -2.743 -0.428 0.371", "O -0.930 -0.797 2.499", "F -2.818 -2.288 2.051", "O -1.780 4.539 0.324", "P -1.510 3.096 0.065", "O -1.347 2.889 -1.514", "O -2.833 2.281 0.469", "O -0.323 2.444 0.753", "O 1.539 -3.338 1.416", "O 2.095 2.523 -0.371", "O 3.210 -1.480 0.303", "H 2.007 1.062 -0.960", "H 0.099 0.584 -3.077", "H 0.092 -1.878 -2.541", "H -0.528 -2.415 -0.454", "H -3.682 -0.656 0.473", "H -0.115 -0.308 2.314", "H -0.190 0.792 0.345", "H 2.417 -0.497 -0.662", "H -0.947 2.003 -1.772", "H -2.742 1.293 0.422", "H 0.612 -3.171 1.139", "H 1.522 -3.290 2.384", "H 2.102 3.188 -1.076", "H 1.195 2.597 0.054", "H 2.594 -2.130 0.732", "H 3.606 -0.982 1.035"], "the products' complex": ["O 1.097 -0.639 1.847", "B 1.923 0.509 1.467", "O 1.572 0.812 -0.036", "O 3.314 0.169 1.530", "O 1.513 1.675 2.233", "Si -1.736 2.193 0.689", "O -0.577 2.371 -0.439", "O -1.055 2.325 2.150", "O -2.636 0.859 0.464", "F -2.810 3.387 0.579", "O 0.132 -3.348 -0.669", "P -0.493 -1.923 -1.004", "O 0.595 -1.007 -1.541", "O -0.987 -1.330 0.407", "O -1.700 -2.143 -1.856", "O -3.028 -0.103 -3.020", "O -0.634 1.213 -2.745", "O 2.154 -3.053 1.002", "H 0.949 -0.667 2.803", "H 0.845 1.486 -0.132", "H 3.885 0.905 1.270", "H -0.694 1.982 -1.373", "H -0.079 2.111 2.230", "H -2.140 0.006 0.422", "H -1.533 0.849 -2.936", "H 0.928 -3.307 -0.052", "H 1.262 0.020 -0.614", "H -0.225 -1.046 1.006", "H -2.590 -0.894 -2.609", "H -3.248 -0.376 -3.923", "H 2.129 2.418 2.160", "H -0.130 0.424 -2.439", "H 1.857 -2.195 1.391", "H 2.141 -3.685 1.737"], "saddle 4": ["O 0.889 0.579 -2.099", "B 0.958 1.578 -0.920", "O 1.920 2.565 -1.343", "O -0.398 2.133 -0.711", "O 1.322 0.881 0.285", "Si 1.573 -0.593 0.887", "O 3.099 -1.072 1.286", "O 0.997 -0.265 2.458", "O 0.469 -1.775 0.510", "F 2.338 -1.100 -1.138", "O -1.397 0.697 2.458", "P -2.421 -0.032 1.503", "O -3.808 0.056 2.004", "O -1.959 -1.533 1.383", "O -2.269 0.606 0.073", "O -0.058 -3.094 -1.833", "O -0.714 3.441 1.770", "O -1.381 -0.696 -2.308", "H 1.547 -0.188 -1.843", "H 2.149 3.153 -0.611", "H -0.693 2.687 -1.449", "H 3.610 -1.339 0.506", "H 1.082 -0.978 3.108", "H 0.480 -2.203 -0.377", "H -1.484 1.231 -0.173", "H -0.444 0.325 2.491", "H -1.040 -1.606 -2.153", "H -1.019 -1.672 1.024", "H 0.601 -3.301 -2.514", "H -0.527 -3.927 -1.668", "H -1.022 2.631 2.215", "H -0.535 3.117 0.861", "H -1.846 -0.447 -1.485", "H -0.020 0.138 -2.198"], "intermediate 3": ["O 0.538 0.248 -2.593", "B 0.607 1.227 -1.285", "O 1.512 2.283 -1.631", "O -0.743 1.723 -1.096", "O 0.984 0.422 -0.175", "Si 1.694 -0.981 0.235", "O 3.187 -0.985 0.958", "O 0.990 -0.818 1.969", "O 0.762 -2.378 0.130", "F 2.371 -1.270 -1.339", "O -1.579 -0.476 1.893", "P -2.569 -0.892 0.822", "O -3.911 -1.377 1.255", "O -1.872 -2.034 -0.081", "O -2.810 0.315 -0.194", "O 1.527 1.600 2.873", "O -0.896 2.216 1.774", "O -1.528 -1.308 -2.747", "H 1.295 -0.374 -2.541", "H 2.435 2.002 -1.563", "H -0.991 2.404 -1.737", "H 3.926 -1.061 0.337", "H 1.279 0.045 2.399", "H 0.921 -2.890 -0.677", "H -1.995 0.792 -0.529", "H -0.023 -0.752 1.953", "H -1.753 -1.591 -1.831", "H -0.893 -2.169 0.075", "H 0.673 1.955 2.511", "H 1.477 1.731 3.832", "H -1.217 1.292 1.900", "H -0.786 2.270 0.804", "H -2.311 -0.833 -3.064", "H -0.298 -0.334 -2.636"], "saddle 5": ["O 0.692 -0.147 -2.083", "B 0.345 1.242 -1.333", "O 1.184 2.234 -1.941", "O -1.086 1.416 -1.512", "O 0.623 1.103 0.063", "Si 1.509 0.127 1.057", "O 0.560 0.620 2.501", "O 2.882 0.718 1.801", "O 0.891 -1.419 1.282", "F 2.509 -0.469 -0.278", "O -1.853 0.542 2.305", "P -2.635 -0.378 1.342", "O -3.925 -0.876 1.882", "O -1.677 -1.592 0.956", "O -2.925 0.392 -0.007", "O 1.228 -3.431 -0.542", "O -0.211 3.498 1.221", "O -0.976 -2.114 -1.664", "H 1.528 -0.482 -1.682", "H 0.953 2.395 -2.866", "H -1.355 1.592 -2.425", "H 0.788 1.499 2.839", "H 3.686 0.624 1.270", "H 1.166 -2.105 0.625", "H -2.151 0.761 -0.550", "H -0.720 0.576 2.378", "H -1.432 -1.956 -0.807", "H -0.686 -1.508 1.166", "H 2.004 -3.385 -1.121", "H 0.480 -3.118 -1.095", "H 0.199 4.181 0.672", "H 0.072 2.650 0.810", "H -1.664 -2.320 -2.314", "H 0.000 -0.871 -1.951"]}, "run_times": ["search by a learned potential (OrbMol-v2) plus a model of solvation (34 atoms): 946 s on 32 vCPUs (AMD EPYC).", "convergence of saddles, with the descents to their ends, by B3LYP-D4 in C-PCM water, in PySCF, 5 runs (34 atoms): 1,287 to 1,483 s each on 16 vCPUs (AMD EPYC).", "relaxation of the lowest candidates by B3LYP-D4 in C-PCM water, in PySCF, 6 runs (34 atoms): 58 to 1,954 s each on 16 vCPUs (AMD EPYC).", "vibrations by B3LYP-D4 in C-PCM water, in PySCF, 10 runs (34 atoms): 1,274 to 3,312 s each on 32 vCPUs (AMD EPYC, Intel Xeon).", "search by a learned potential (OrbMol-v2) plus a model of solvation, 2 runs (15 to 19 atoms): 170 to 689 s each on 16 vCPUs (AMD EPYC, Intel Xeon).", "relaxation of the lowest candidates by B3LYP-D4 in C-PCM water, in PySCF, 4 runs (2 to 15 atoms): 12 to 198 s each on 4 vCPUs (AMD EPYC, Intel Xeon).", "vibrations by B3LYP-D4 in C-PCM water, in PySCF, 2 runs (15 to 19 atoms): 179 to 299 s each on 16 vCPUs (AMD EPYC).", "relaxation of the lowest candidates by B3LYP-D4 in C-PCM water, in PySCF (19 atoms): 320 s on 8 vCPUs (AMD EPYC).", "search by a learned potential (OrbMol-v2) plus a model of solvation, 3 runs (2 to 9 atoms): 11 to 204 s each on 4 vCPUs (AMD EPYC).", "vibrations by B3LYP-D4 in C-PCM water, in PySCF, 3 runs (2 to 9 atoms): 7 to 102 s each on 4 vCPUs (AMD EPYC).", "def2-TZVPD single points in PySCF, in four functionals in SMD water, and in ωB97M-V also in C-PCM and a vacuum, 10 runs (34 atoms): 1,183 to 1,903 s each on 8 vCPUs (AMD EPYC, Intel Xeon).", "def2-TZVPD single points in PySCF, in four functionals in SMD water, and in ωB97M-V also in C-PCM and a vacuum, 5 runs (2 to 19 atoms): 11 to 360 s each on 4 vCPUs (AMD EPYC)."]}